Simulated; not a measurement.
{"formula": "TiNb6V", "space_group": "Cmmm", "property": "magnetic ground state among collinear orders", "method": {"name": "r²SCAN", "program": "dft", "known_error": "On metals of V to Ni other than oxides and halides in our tests, it told rightly whether a magnet has a net moment or is an antiferromagnet in 82 of 96, made strong magnets' net moments 14% too large on average, and gave moments to 13 of 22 that have no magnetic order. Its competing phases and elements may have used any of our builds. Put on one zero, their energies agreed within 0.13 meV per atom in nine of ten, but about one magnetic run in fifty ended in another state."}, "notes": ["The moments are spins alone, and a site's is that within a sphere whose radius is about 0.4 of its atom's shortest bond.", "A label such as Nb1 counts that element's sites, in the structure's order.", "Moments that are too large can reverse the polarisation's sign, as they do in iron.", "In our tests r²SCAN made most magnetic metals' net moments too large, a few by over half. A weak moment can be several times too large, and even a large one may not be real."], "caution": "Some of these results are doubtful; see the notes after them.", "structure": {"cell": {"a": 6.576, "b": 9.335, "c": 4.567}, "sites": [["Ti", "2a", 0, 0, 0], ["Nb", "4e", 0.25, 0.25, 0], ["Nb", "4h", 0.2589, 0, 0.5], ["Nb", "4j", 0, 0.2472, 0.5], ["V", "2b", 0.5, 0, 0]], "relaxed_in": "r²SCAN", "starting_structure": "a calculated one from the Alexandria database"}, "values": {"magnetic_order": "ferrimagnetic", "kind_of_order_is_decided_in_this_method": true, "net_moment_μB_per_formula_unit": 0.41, "magnetisation_T": 0.034, "site_moments_μB": {"Ti": -0.71, "Nb1": -0.08, "Nb2": -0.13, "V": 1.56}, "spin_polarisation_at_fermi_level_percent": -11, "list_of_orders": [{"order": "the ground state's order (spins opposed in all of the Ti–V pairs at 3.29 Å, none of the Ti–Ti pairs at 4.57 Å and all of the Ti–V pairs at 4.66 Å)", "energy_meV_per_magnetic_atom": 0}, {"order": "spins opposed in all of the Ti–V pairs at 3.29 Å, all of the Ti–Ti pairs at 4.57 Å and none of the Ti–V pairs at 4.66 Å", "energy_meV_per_magnetic_atom": 42}, {"order": "spins opposed in all of the Ti–V pairs at 3.29 Å, none of the Ti–Ti pairs at 4.57 Å and none of the Ti–V pairs at 4.66 Å (0.5 μB on Ti)", "energy_meV_per_magnetic_atom": 46}]}, "ground_state": {"method": "r²SCAN", "program": "dft", "energy_above_hull_meV_per_atom": 43}, "notes_on_the_results": {"notes": ["By their coarse meshes of k-points, the list's energies can be several meV off.", "The polarisation is averaged over about 0.1 eV, and is negative since it favours the minority spin.", "This is the lowest state found from 11 collinear starts. The list's distances and energies, per V, are from rougher runs with fewer k-points, on the structure relaxed from parallel spins. Some spins of a parallel start turned over by themselves, so there is no relaxed parallel state to compare with. The list leaves out further states, from +64 up."]}}